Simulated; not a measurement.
{"series": "Core levels after adsorption of H2O on the metals, nitrides and oxides that meet in selective deposition", "what_changes": "the surface", "about": "These values are gathered from the members' own records, and the series may have further members that aren't given here. A pair of members is compared in the methods that have both. The methods disagree on it if two put it in opposite orders, each by more than any stated margin, and it's otherwise too close to tell if one is within that margin. Signs are counted likewise. A percentage is null where the mean size is within the margin. Agreement between methods doesn't show that they're right.", "quantities": [{"quantity": "O 1s binding energy from the Fermi level, in eV", "methods_and_checks": ["Plane-wave PAW DFT in VASP 6.6.1, as the difference of total energies with and without a core hole, corrected on a surface for the hole's periodic images. Each functional takes the same structure, which r²SCAN+rVV10 in our DFT code relaxed, mostly from a learned potential's proposal. Each element's binding energies are tied to one measured line, so the functionals' agreement on their size shows little, and it's their changes between members that test them. The runs have a frozen core, and on our test molecules r²SCAN's 2p shifts of Al, Si, P and S were on average 6 to 7% larger than all-electron PySCF's, by up to 0.6 eV, and some metals' were off by as large a share or more. A small shift whose initial- and final-state parts nearly cancel can be off by a larger one. A member with unlike atoms of an element gives the sort that its note names. Unless the quantity names an element, that atom can be of another element from one member to the next, as the one that binds comes first. Outside metals each face has its own zero, its vacuum level, so a change of binding energy between faces includes that of their potentials, and spectra wouldn't show it as it stands. Members can differ in their site and coverage, and their own records have the known errors."], "members": [{"member": "bare Cu(111)", "note": "1s of O in H2O, bonded to 2 H, and to Cu of the surface", "r²SCAN": 533.23, "RPBE": 533.15, "PBEsol": 533.1}, {"member": "bare Co(0001)", "note": "1s of O in H2O, bonded to 2 H, and to Co of the surface", "r²SCAN": 533.26, "RPBE": 533.22, "PBEsol": 533.18}, {"member": "bare Ru(0001)", "note": "1s of O in H2O, bonded to 2 H, and to Ru of the surface", "r²SCAN": 533.22, "RPBE": 533.14, "PBEsol": 533.11}, {"member": "Ru(0001), with a quarter layer of O in hcp hollows (2×2)", "note": "1s of O in H2O, bonded to 2 H, and to Ru of the surface", "r²SCAN": 533.67, "RPBE": 533.6, "PBEsol": 533.54}, {"member": "bare Mo(110)", "note": "1s of O in H2O, bonded to 2 H, and to Mo of the surface", "r²SCAN": 533.64, "RPBE": 533.55, "PBEsol": 533.55}, {"member": "Mo(110), with half a layer of O in threefold hollows (2×1)", "note": "1s of O in H2O, bonded to 2 H, and to Mo of the surface", "r²SCAN": 533.95, "RPBE": 533.84, "PBEsol": 533.81}, {"member": "bare W(110)", "note": "1s of O in H2O, bonded to 2 H, and to W of the surface; its sort is unchecked against measurements", "r²SCAN": 533.73, "RPBE": 533.66, "PBEsol": 533.67}, {"member": "bare TiN(100)", "note": "1s of O in H2O, bonded to 2 H, and to Ti of the surface; its sort is unchecked against measurements", "r²SCAN": 534.26, "RPBE": 534.08, "PBEsol": 534.08}], "agreement": {"margin": 0.1, "all methods": {"on_each_member's_sign": {"agree": 8, "disagree": 0}, "on_each_pair's_order": {"agree": 22, "disagree": 0, "too_close_to_tell": 6}}, "RPBE against r²SCAN": {"on_each_member's_sign": {"agree": 8, "disagree": 0}, "on_each_pair's_order": {"agree": 22, "disagree": 0, "too_close_to_tell": 6}, "mean_difference": -0.09, "mean_absolute_difference_as_percent_of_the_mean_size": 0.0, "mean_absolute_difference_in_changes_between_members_as_percent_of_their_mean_size": 10.1}, "PBEsol against r²SCAN": {"on_each_member's_sign": {"agree": 8, "disagree": 0}, "on_each_pair's_order": {"agree": 22, "disagree": 0, "too_close_to_tell": 6}, "mean_difference": -0.115, "mean_absolute_difference_as_percent_of_the_mean_size": 0.0, "mean_absolute_difference_in_changes_between_members_as_percent_of_their_mean_size": 10.4}}}, {"quantity": "shift from free H2O's O bonded to 2 H, in eV", "methods_and_checks": ["Plane-wave PAW DFT in VASP 6.6.1, as the difference of total energies with and without a core hole, corrected on a surface for the hole's periodic images. Each functional takes the same structure, which r²SCAN+rVV10 in our DFT code relaxed, mostly from a learned potential's proposal. Each element's binding energies are tied to one measured line, so the functionals' agreement on their size shows little, and it's their changes between members that test them. The runs have a frozen core, and on our test molecules r²SCAN's 2p shifts of Al, Si, P and S were on average 6 to 7% larger than all-electron PySCF's, by up to 0.6 eV, and some metals' were off by as large a share or more. A small shift whose initial- and final-state parts nearly cancel can be off by a larger one. A member with unlike atoms of an element gives the sort that its note names. Unless the quantity names an element, that atom can be of another element from one member to the next, as the one that binds comes first. Outside metals each face has its own zero, its vacuum level, so a change of binding energy between faces includes that of their potentials, and spectra wouldn't show it as it stands. Members can differ in their site and coverage, and their own records have the known errors."], "members": [{"member": "bare Cu(111)", "note": "1s of O in H2O, bonded to 2 H, and to Cu of the surface; counted from free H2O's O bonded to 2 H", "r²SCAN": -1.82, "RPBE": -2.14, "PBEsol": -1.88}, {"member": "bare Co(0001)", "note": "1s of O in H2O, bonded to 2 H, and to Co of the surface; counted from free H2O's O bonded to 2 H", "r²SCAN": -1.62, "RPBE": -1.9, "PBEsol": -1.62}, {"member": "bare Ru(0001)", "note": "1s of O in H2O, bonded to 2 H, and to Ru of the surface; counted from free H2O's O bonded to 2 H", "r²SCAN": -1.63, "RPBE": -1.89, "PBEsol": -1.62}, {"member": "Ru(0001), with a quarter layer of O in hcp hollows (2×2)", "note": "1s of O in H2O, bonded to 2 H, and to Ru of the surface; counted from free H2O's O bonded to 2 H", "r²SCAN": -1.02, "RPBE": -1.28, "PBEsol": -1.06}, {"member": "bare Mo(110)", "note": "1s of O in H2O, bonded to 2 H, and to Mo of the surface; counted from free H2O's O bonded to 2 H", "r²SCAN": -1.62, "RPBE": -1.91, "PBEsol": -1.61}, {"member": "Mo(110), with half a layer of O in threefold hollows (2×1)", "note": "1s of O in H2O, bonded to 2 H, and to Mo of the surface; counted from free H2O's O bonded to 2 H", "r²SCAN": -0.86, "RPBE": -1.16, "PBEsol": -0.94}, {"member": "bare W(110)", "note": "1s of O in H2O, bonded to 2 H, and to W of the surface; counted from free H2O's O bonded to 2 H; its sort is unchecked against measurements", "r²SCAN": -1.25, "RPBE": -1.56, "PBEsol": -1.31}, {"member": "bare TiN(100)", "note": "1s of O in H2O, bonded to 2 H, and to Ti of the surface; counted from free H2O's O bonded to 2 H; its sort is unchecked against measurements", "r²SCAN": -2.93, "RPBE": -3.19, "PBEsol": -2.91}, {"member": "hydroxylated monoclinic HfO₂(-111), with 2.3 terminal OH and 2.3 bridging OH per nm²", "note": "1s of O in H2O, bonded to 2 H, and to Hf of the surface; counted from free H2O's O bonded to 2 H; its sort is unchecked against measurements", "r²SCAN": -1.45, "HSE06": -1.43, "PBEsol": -1.55}, {"member": "amorphous SiO₂ with 4.1 OH per nm²", "note": "1s of O in H2O (which has no bond to the surface), bonded to 2 H; counted from free H2O's O bonded to 2 H; its sort is unchecked against measurements", "r²SCAN": -0.72, "HSE06": -0.73, "PBEsol": -0.81}, {"member": "α-cristobalite SiO₂(101) with 4.9 single silanols per nm²", "note": "1s of O in H2O (which has no bond to the surface), bonded to 2 H; counted from free H2O's O bonded to 2 H; its sort is unchecked against measurements", "r²SCAN": -0.1, "HSE06": -0.11, "PBEsol": -0.14}, {"member": "α-cristobalite SiO₂(101) with 2.4 OSiMe₃ and 2.4 OH per nm²", "note": "1s of O in H2O (which has no bond to the surface), bonded to 2 H; counted from free H2O's O bonded to 2 H; its sort is unchecked against measurements", "r²SCAN": -2.19, "HSE06": -2.21, "PBEsol": -2.27}], "agreement": {"margin": 0.1, "all methods": {"on_each_member's_sign": {"agree": 11, "disagree": 0, "too_close_to_tell": 1}, "on_each_pair's_order": {"agree": 60, "disagree": 0, "too_close_to_tell": 6}}, "PBEsol against r²SCAN": {"on_each_member's_sign": {"agree": 11, "disagree": 0, "too_close_to_tell": 1}, "on_each_pair's_order": {"agree": 60, "disagree": 0, "too_close_to_tell": 6}, "mean_difference": -0.0425, "mean_absolute_difference_as_percent_of_the_mean_size": 3.4, "mean_absolute_difference_in_changes_between_members_as_percent_of_their_mean_size": 6.0}, "RPBE against r²SCAN": {"on_each_member's_sign": {"agree": 8, "disagree": 0}, "on_each_pair's_order": {"agree": 25, "disagree": 0, "too_close_to_tell": 3}, "mean_difference": -0.285, "mean_absolute_difference_as_percent_of_the_mean_size": 17.9, "mean_absolute_difference_in_changes_between_members_as_percent_of_their_mean_size": 4.1}, "HSE06 against r²SCAN": {"on_each_member's_sign": {"agree": 3, "disagree": 0, "too_close_to_tell": 1}, "on_each_pair's_order": {"agree": 6, "disagree": 0}, "mean_difference": -0.005, "mean_absolute_difference_as_percent_of_the_mean_size": 1.3, "mean_absolute_difference_in_changes_between_members_as_percent_of_their_mean_size": 1.7}}}, {"quantity": "shift from the substrate's own line, of a surface atom that the species has changed, in eV", "methods_and_checks": ["Plane-wave PAW DFT in VASP 6.6.1, as the difference of total energies with and without a core hole, corrected on a surface for the hole's periodic images. Each functional takes the same structure, which r²SCAN+rVV10 in our DFT code relaxed, mostly from a learned potential's proposal. Each element's binding energies are tied to one measured line, so the functionals' agreement on their size shows little, and it's their changes between members that test them. The runs have a frozen core, and on our test molecules r²SCAN's 2p shifts of Al, Si, P and S were on average 6 to 7% larger than all-electron PySCF's, by up to 0.6 eV, and some metals' were off by as large a share or more. A small shift whose initial- and final-state parts nearly cancel can be off by a larger one. A member with unlike atoms of an element gives the sort that its note names. Unless the quantity names an element, that atom can be of another element from one member to the next, as the one that binds comes first. Outside metals each face has its own zero, its vacuum level, so a change of binding energy between faces includes that of their potentials, and spectra wouldn't show it as it stands. Members can differ in their site and coverage, and their own records have the known errors."], "members": [{"member": "bare Cu(111)", "note": "2p3/2 of surface Cu bonded to 9 Cu, and to O of the species", "r²SCAN": -0.38, "RPBE": -0.38, "PBEsol": -0.38}, {"member": "bare Co(0001)", "note": "2p3/2 of surface Co bonded to 9 Co, and to O of the species; its own record has a doubt", "r²SCAN": -0.11, "RPBE": -0.15, "PBEsol": -0.15}, {"member": "bare Ru(0001)", "note": "3d5/2 of surface Ru bonded to 9 Ru, and to O of the species", "r²SCAN": -0.17, "RPBE": -0.18, "PBEsol": -0.14}, {"member": "Ru(0001), with a quarter layer of O in hcp hollows (2×2)", "note": "3d5/2 of surface Ru bonded to 9 Ru, and to O of the species", "r²SCAN": -0.3, "RPBE": -0.28, "PBEsol": -0.25}, {"member": "bare Mo(110)", "note": "3d5/2 of surface Mo bonded to 10 Mo, and to O of the species", "r²SCAN": -0.01, "RPBE": -0.04, "PBEsol": -0.03}, {"member": "Mo(110), with half a layer of O in threefold hollows (2×1)", "note": "3d5/2 of surface Mo bonded to O and 10 Mo, and to O of the species", "r²SCAN": 0.26, "RPBE": 0.21, "PBEsol": 0.22}, {"member": "bare W(110)", "note": "4f7/2 of surface W bonded to 10 W, and to O of the species; its sort is unchecked against measurements", "r²SCAN": 0.01, "RPBE": 0.0, "PBEsol": 0.01}, {"member": "bare TiN(100)", "note": "2p3/2 of surface Ti bonded to 5 N, and to O of the species; its sort is unchecked against measurements", "r²SCAN": 0.14, "RPBE": 0.11, "PBEsol": 0.11}, {"member": "hydroxylated monoclinic HfO₂(-111), with 2.3 terminal OH and 2.3 bridging OH per nm²", "note": "4f7/2 of surface Hf bonded to 6 O, and to O of the species; its sort is unchecked against measurements", "r²SCAN": 0.15, "HSE06": 0.17, "PBEsol": 0.15}], "agreement": {"margin": 0.1, "all methods": {"on_each_member's_sign": {"agree": 7, "disagree": 0, "too_close_to_tell": 2}, "on_each_pair's_order": {"agree": 26, "disagree": 0, "too_close_to_tell": 10}}, "PBEsol against r²SCAN": {"on_each_member's_sign": {"agree": 7, "disagree": 0, "too_close_to_tell": 2}, "on_each_pair's_order": {"agree": 28, "disagree": 0, "too_close_to_tell": 8}, "mean_difference": -0.00556, "mean_absolute_difference_as_percent_of_the_mean_size": 13.7, "mean_absolute_difference_in_changes_between_members_as_percent_of_their_mean_size": 14.0}, "RPBE against r²SCAN": {"on_each_member's_sign": {"agree": 6, "disagree": 0, "too_close_to_tell": 2}, "on_each_pair's_order": {"agree": 22, "disagree": 0, "too_close_to_tell": 6}, "mean_difference": -0.0188, "mean_absolute_difference_as_percent_of_the_mean_size": 13.8, "mean_absolute_difference_in_changes_between_members_as_percent_of_their_mean_size": 10.5}}}, {"quantity": "O 1s binding energy from the clean face's vacuum level, in eV", "methods_and_checks": ["Plane-wave PAW DFT in VASP 6.6.1, as the difference of total energies with and without a core hole, corrected on a surface for the hole's periodic images. Each functional takes the same structure, which r²SCAN+rVV10 in our DFT code relaxed, mostly from a learned potential's proposal. Each element's binding energies are tied to one measured line, so the functionals' agreement on their size shows little, and it's their changes between members that test them. The runs have a frozen core, and on our test molecules r²SCAN's 2p shifts of Al, Si, P and S were on average 6 to 7% larger than all-electron PySCF's, by up to 0.6 eV, and some metals' were off by as large a share or more. A small shift whose initial- and final-state parts nearly cancel can be off by a larger one. A member with unlike atoms of an element gives the sort that its note names. Unless the quantity names an element, that atom can be of another element from one member to the next, as the one that binds comes first. Outside metals each face has its own zero, its vacuum level, so a change of binding energy between faces includes that of their potentials, and spectra wouldn't show it as it stands. Members can differ in their site and coverage, and their own records have the known errors."], "members": [{"member": "hydroxylated monoclinic HfO₂(-111), with 2.3 terminal OH and 2.3 bridging OH per nm²", "note": "1s of O in H2O, bonded to 2 H, and to Hf of the surface; its sort is unchecked against measurements", "r²SCAN": 538.45, "HSE06": 538.47, "PBEsol": 538.35}, {"member": "amorphous SiO₂ with 4.1 OH per nm²", "note": "1s of O in H2O (which has no bond to the surface), bonded to 2 H; its sort is unchecked against measurements", "r²SCAN": 539.18, "HSE06": 539.17, "PBEsol": 539.09}, {"member": "α-cristobalite SiO₂(101) with 4.9 single silanols per nm²", "note": "1s of O in H2O (which has no bond to the surface), bonded to 2 H; its sort is unchecked against measurements", "r²SCAN": 539.8, "HSE06": 539.79, "PBEsol": 539.76}, {"member": "α-cristobalite SiO₂(101) with 2.4 OSiMe₃ and 2.4 OH per nm²", "note": "1s of O in H2O (which has no bond to the surface), bonded to 2 H; its sort is unchecked against measurements", "r²SCAN": 537.71, "HSE06": 537.69, "PBEsol": 537.63}], "agreement": {"margin": 0.1, "all methods": {"on_each_member's_sign": {"agree": 4, "disagree": 0}, "on_each_pair's_order": {"agree": 6, "disagree": 0}}, "HSE06 against r²SCAN": {"on_each_member's_sign": {"agree": 4, "disagree": 0}, "on_each_pair's_order": {"agree": 6, "disagree": 0}, "mean_difference": -0.005, "mean_absolute_difference_as_percent_of_the_mean_size": 0.0, "mean_absolute_difference_in_changes_between_members_as_percent_of_their_mean_size": 1.7}, "PBEsol against r²SCAN": {"on_each_member's_sign": {"agree": 4, "disagree": 0}, "on_each_pair's_order": {"agree": 6, "disagree": 0}, "mean_difference": -0.0775, "mean_absolute_difference_as_percent_of_the_mean_size": 0.0, "mean_absolute_difference_in_changes_between_members_as_percent_of_their_mean_size": 2.7}}}]}